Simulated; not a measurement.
{"formula": "Cr4Mn2Ga3C3", "space_group": "C2/c", "property": "magnetic ground state among collinear orders", "method": {"name": "r²SCAN", "program": "dft", "known_error": "On metals of V to Ni other than oxides and halides in our tests, it told rightly whether a magnet has a net moment or is an antiferromagnet in 82 of 96, made strong magnets' net moments 14% too large on average, and gave moments to 13 of 22 that have no magnetic order. Its competing phases and elements may have used any of our builds. Put on one zero, their energies agreed within 0.13 meV per atom in nine of ten, but about one magnetic run in fifty ended in another state."}, "notes": ["The moments are spins alone, and a site's is that within a sphere whose radius is about 0.4 of its atom's shortest bond.", "A label such as Cr1 counts that element's sites, in the structure's order.", "Plain r²SCAN's moments in the antiferromagnetic metals that we tested were about right where the measured ones are large, but 1 to 2 μB too high where those are about 2 μB or less. Plain r²SCAN also gives moments, small or large, to many metals that have no magnetic order."], "caution": "Some of these results are doubtful; see the notes after them.", "structure": {"cell": {"a": 8.676, "b": 5.04, "c": 12.977, "beta": 102.98}, "sites": [["Cr", "8f", 0.1111, 0.0871, 0.0843], ["Cr", "8f", 0.224, 0.0817, 0.4158], ["Mn", "8f", 0.051, 0.4179, 0.9065], ["Ga", "4e", 0, 0.9284, 0.25], ["Ga", "8f", 0.1725, 0.4117, 0.2503], ["C", "4c", 0.25, 0.25, 0], ["C", "8f", 0.0831, 0.2506, 0.5]], "relaxed_in": "r²SCAN", "starting_structure": "a calculated one from the Open Quantum Materials Database"}, "values": {"magnetic_order": "antiferromagnetic", "kind_of_order_is_decided_in_this_method": true, "net_moment_μB_per_formula_unit": 0.0, "site_moments_μB": {"Cr1": [1.59, -1.59], "Cr2": [1.59, -1.59], "Mn": [2.71, -2.71]}, "list_of_orders": [{"order": "the ground state's order (spins opposed in all of the Cr2–Cr2 pairs at 2.70 Å, all of the Cr1–Cr1 pairs at 2.71 Å and none of the Cr2–Mn pairs at 2.75 Å)", "energy_meV_per_magnetic_atom": -25}, {"order": "parallel spins", "energy_meV_per_magnetic_atom": 0}, {"order": "spins opposed in none of the Cr2–Cr2 pairs at 2.70 Å, none of the Cr1–Cr1 pairs at 2.71 Å and half of the Cr2–Mn pairs at 2.75 Å", "energy_meV_per_magnetic_atom": 3.6}, {"order": "Cr opposed to Mn (spins opposed in none of the Cr2–Cr2 pairs at 2.70 Å, none of the Cr1–Cr1 pairs at 2.71 Å and all of the Cr2–Mn pairs at 2.75 Å) (1.2 μB on Cr)", "energy_meV_per_magnetic_atom": 6.3}]}, "ground_state": {"method": "r²SCAN", "program": "dft", "energy_above_hull_meV_per_atom": 0}, "notes_on_the_results": {"notes": ["By their coarse meshes of k-points, the list's energies can be several meV off.", "Spins are opposed in all of the Cr1–Cr1 pairs at 2.72 Å and in all of the Cr2–Cr2 pairs at 2.72 Å.", "This is the lowest state found from 41 collinear starts. The list's distances and energies, per Cr or Mn atom, are from rougher runs with fewer k-points, on the structure relaxed from parallel spins. With the two compared states relaxed and with the full k-points, this state lies 39 meV per Cr or Mn atom below parallel spins. The list leaves out further states, from +19.4 up."]}}